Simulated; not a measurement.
{"formula": "SrMgZnF6", "space_group": "P-31c", "property": "point defect", "of": {"defect": "F vacancy"}, "method": {"name": "r²SCAN supercell at one k-point, searched from several starting structures in PBEsol, corrected for its size, and set against HSE06's band edges", "program": "VASP 6.6.1, with our DFT code for the band edges and the permittivity, and pydefect 0.10.1 for the correction", "known_error": "Seven anion vacancies' levels were 0.6 eV from measured ones on average; formation energies were 0.5 eV off for Schottky and Frenkel pairs, nearly all in halides, and a like calculation of neutral oxygen vacancies was 0.8 eV off."}, "notes": ["Charges from +1 to −1 were calculated, in a supercell of 72 atoms whose images lie 10.4 Å apart. There, at one mean-value k-point, away from Γ, VASP relaxed seven defect structures with PBEsol, and then, with r²SCAN, the best at each charge that the defect held. A relaxation stops, often at its first step in the second functional, once it is predicted to gain under 4 meV more in the first or 8 meV in the second, and that gain is counted. One that runs out of steps may have up to 50 meV left. The size correction (after Kumagai and Oba) uses a static permittivity of 6.3 to 7.4 by axis.", "The remaining notes are on the crystal's structure and ground state.", "The gap of a halide in r²SCAN is typically 25 to 35% too narrow, by our tests."], "caution": "Some of these results are doubtful; see the notes after them.", "values": {"host_band_gap_eV": 7.86, "stable_charges": [1, -1], "further_charges_may_be_stable": true, "transition_levels": [{"charges": "+1/-1", "above_valence_band_eV": 5.83, "below_conduction_band_eV": 2.03}], "formation_energy_with_fermi_level_at_valence_band_top_eV": {"+1": -3.39, "0": 2.44, "-1": 8.26}, "formation_energy_with_fermi_level_in_mid_gap_eV": 0.54, "growth_for_these_energies": {"favours_the_defect": "most", "chemical_potentials_from_elements_at_0_K_eV": {"F": -3.89}, "in_equilibrium_with": ["the phases into which the crystal would decompose, in its place", "elemental Zn", "solid ZnF₂ from the Materials Project"]}, "opposite_growth": {"chemical_potentials_from_elements_at_0_K_eV": {"F": -1.09}, "in_equilibrium_with": ["the phases into which the crystal would decompose, in its place", "F₂ gas at 1000 K and 1 bar"], "adds_to_formation_energy_eV": 2.8}, "capture_of_a_carrier": {"charge_before": -1, "captures": "hole", "zero_phonon_line_eV": 5.81, "relaxation_energy_eV": 2.4, "mean_phonon_energy_meV": 33, "huang_rhys_factor": 71.8, "classical_barrier_to_nonradiative_capture_eV": 1.22, "emission_peak_if_radiative_eV": 3.41, "emission_width_at_300_K_eV": 0.88}}, "structure": {"cell": {"a": 5.268, "c": 10.397}, "sites": [["Sr", "2b", 0, 0, 0], ["Mg", "2c", "1/3", "2/3", 0.25], ["Zn", "2d", "2/3", "1/3", 0.25], ["F", "12i", 0.0065, 0.3696, 0.1439]], "relaxed_in": "r²SCAN", "starting_structure": "a calculated one from the Alexandria database"}, "ground_state": {"method": "r²SCAN", "program": "our DFT code", "energy_above_hull_meV_per_atom": 17, "magnetic_order": "none"}, "notes_on_the_results": {"notes": ["Aligned by the mean electrostatic potential, HSE06's valence-band top lies 1.34 eV below r²SCAN's, and its conduction-band bottom 0.42 eV above r²SCAN's, whose gap is 6.10 eV with the supercell's settings. Unless it is said below, a deep level stays put while those edges move, so its depth changes by that edge's shift.", "The level (+1/−1) takes more than one electron at once, but there the charge 0 lies 0.01 eV higher, so near that a negative U isn't shown.", "At a charge of +1, its nearest Mg (at first 1.98 Å away) moves about 0.25 Å outwards, and its nearest Zn (at first 2.03 Å away) moves about 0.25 Å outwards. At a charge of −1, one Zn atom nearby moves 1.1 Å towards the site, and then has 2 F at 2.16 to 2.22 Å.", "These energies put the crystal 17 meV per atom above its competing phases of other formulas, which is within the functional's error, so it is taken as level with them, which narrows the chemical potentials' range or fixes them.", "At a charge of −1 the defect can capture a hole from the valence-band top, which frees 5.81 eV. The atoms then move, by 12.2 amu^½ Å in mass-weighted distance, and give 2.40 eV to phonons, so the emission peaks at 3.41 eV. Of that relaxation, 0.65 eV is the correction for the cell's size, mostly for the ions' polarisation beyond it. The motion and its forces are only those within the cell. By the forces that set off that motion, the phonons' mean energy is 33 meV, and so the Huang–Rhys factor is 72. That makes the band 0.67 eV wide at half its height in the cold, and 0.88 eV at 300 K. The two states' parabolas cross 1.2 eV up, which is the classical barrier to capture without light. Any error in HSE06's gap passes into these energies. This capture is at the level (0/−1), 5.81 eV above the valence-band top and 2.05 eV below the conduction-band bottom. That isn't among the levels above, since the state at a charge of 0 misses being stable by 0.01 eV where it comes nearest. In that state, with one unpaired electron and 52% of the atoms' spin on one Zn, its nearest Mg (at first 1.98 Å away) moves about 0.1 Å outwards, and its nearest Zn (at first 2.03 Å away) moves about 0.2 Å inwards. Stiff modes rule the phonons' mean energy, so the Huang–Rhys factor is a lower bound. The hole is taken from its band's edge, though by this method it first traps itself in this crystal, by 1.64 eV, which would lower the zero-phonon line by as much. In our tests in GaN, this method's emission peaks were 0.15 to 0.9 eV too low.", "F₂ is taken as no richer than at 1000 K and 1 bar, and all else is at 0 K. With the Fermi level less than 3.39 eV above the valence-band top its energy is below zero, so it would form until it had pushed the Fermi level back.", "Only the nearest neighbours are listed, so longer bonds may be left out. HSE06 often makes so wide a gap too narrow, by a few tenths of an eV or, in the widest, by over 2 eV, so levels may lie further from one edge or both than is given, and one just inside the true gap may be missed. The edges' error also passes into the formation energies of charged states, and of those with a shallow or localised carrier."]}, "run_times": {"this_property": ["Our DFT code, r²SCAN single point (18 atoms, 48 k-points): 7 s on 4 vCPUs (Intel Xeon).", "Our DFT code, HSE06 single point with band energies (18 atoms, 32 k-points, bands at 1 k-point): 26 s on 16 vCPUs (AMD EPYC).", "Our DFT code, r²SCAN single point with band energies (18 atoms, 75 k-points, bands at 4 k-points): 9 s on 4 vCPUs (Intel Xeon).", "Our DFT code, r²SCAN DFPT Γ-point phonons, permittivity and Born charges with their ground state (18 atoms, 48 k-points, further k-points of its own for the field's response): 34 s on 16 vCPUs (AMD EPYC).", "pydefect, finite-size charge corrections, 7 runs: 2 to 3 s each on 4 vCPUs, summing to 15 s.", "Its runs, timed or not, include those on the perfect crystal, and any on an element, but not those behind its hull of competing phases."]}}